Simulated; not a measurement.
{"formula": "Y3HfN4", "space_group": "Cmmm", "property": "phonon spectrum", "method": {"name": "harmonic phonons by finite displacements in r²SCAN", "program": "The DFT code for the forces and phonopy 4.13 for the interpolation, with our own scripts for the force constants and sums", "known_error": "In our tests on crystals that r²SCAN makes metals without moments, the entropy at 298 K was typically 2% from the measured one and at worst 13% too low (13 crystals), the highest optical frequency at Γ, without any longitudinal shift, typically 4% and at worst 14% (14), and the zone's boundary wasn't tested."}, "notes": ["The force constants are from frozen waves at 9 distinct wavevectors, on a superlattice that is at least 11 Å across.", "The electrons are smeared by 0.15 eV, which weakens any anomaly that comes from the Fermi surface.", "The sums over the modes are given whether or not the crystal survives to each temperature, and leave out anharmonicity, thermal expansion and the electrons' part.", "The k-points can move a metal's low modes far: in our tests a denser mesh raised one by half in one metal, and made a large imaginary one real in another.", "An instability that the Fermi surface causes between the calculated wavevectors could be missed, as could a weak one to a uniform strain.", "The Debye temperature is that of a Debye spectrum with the same mean frequency, and can lie far from the usual one, which rests on the sound waves.", "The dispersion's lines are in the reciprocal axes of the conventional cell, and run from Γ up to the wave that doubles the primitive cell. A point with * is interpolated, which is least sure for the lowest branches, and can make a real mode imaginary.", "Wavevectors q are in the reciprocal axes of the conventional cell. After ≡ comes the shortest equivalent one.", "The values leave out spin–orbit coupling."], "structure": {"cell": {"a": 6.789, "b": 9.559, "c": 3.375}, "sites": [["Y", "2a", 0, 0, 0], ["Y", "4f", 0.25, 0.25, 0.5], ["Hf", "2b", 0.5, 0, 0], ["N", "4h", 0.2673, 0, 0.5], ["N", "4i", 0, 0.2606, 0]], "relaxed_in": "r²SCAN", "starting_structure": "a calculated one from the Alexandria database"}, "values": {"has_imaginary_modes": false, "highest_frequency_cm-1": 600, "optical_frequencies_at_gamma_cm-1": [107, 124, 148, 165, 182, 186, 215, 285, 302, 352, 355, 359, 390, 406, 431, 434, 468, 484, 506, 541, 599], "frequencies_at_zone_boundary_cm-1": {"q = (1/2, 1/2, 0)": [83, 91, 119, 122, 137, 160, 176, 176, 202, 206, 233, 252, 338, 349, 381, 386, 388, 443, 448, 459, 463, 484, 529, 541], "q = (1, 0, 0) ≡ (0, 1, 0)": [92, 120, 132, 138, 139, 140, 162, 177, 195, 208, 217, 265, 336, 349, 359, 402, 403, 411, 418, 472, 476, 497, 530, 557], "q = (0, 0, 1/2)": [97, 139, 152, 162, 183, 191, 194, 225, 231, 231, 235, 266, 337, 401, 402, 421, 433, 446, 452, 472, 485, 494, 534, 555], "q = (1, 0, 1/2)": [102, 118, 125, 164, 165, 171, 176, 198, 235, 240, 290, 304, 338, 381, 391, 408, 409, 467, 474, 485, 485, 491, 538, 600], "q = (1/2, 1/2, 1/2)": [112, 131, 136, 163, 179, 180, 200, 201, 223, 251, 257, 263, 358, 372, 396, 418, 423, 459, 468, 481, 486, 494, 527, 544]}, "dispersion_cm-1": {"(ζ, 0, 0)": {"ζ = 0": [0, 0, 0, 107, 124, 148, 165, 182, 186, 215, 285, 302, 352, 355, 359, 390, 406, 431, 434, 468, 484, 506, 541, 599], "ζ = 1/4*": [44, 50, 76, 112, 125, 147, 163, 184, 192, 213, 270, 284, 350, 351, 356, 389, 398, 438, 453, 459, 478, 504, 517, 585], "ζ = 1/2*": [78, 84, 127, 127, 130, 151, 156, 178, 209, 222, 239, 240, 341, 350, 356, 388, 399, 440, 451, 461, 469, 497, 503, 555], "ζ = 3/4*": [89, 115, 125, 137, 142, 146, 168, 184, 193, 209, 216, 254, 337, 349, 355, 394, 410, 424, 429, 466, 474, 484, 535, 542], "ζ = 1": [92, 120, 132, 138, 139, 140, 162, 177, 195, 208, 217, 265, 336, 349, 359, 402, 403, 411, 418, 472, 476, 497, 530, 557]}, "(0, ζ, 0)": {"ζ = 0": [0, 0, 0, 107, 124, 148, 165, 182, 186, 215, 285, 302, 352, 355, 359, 390, 406, 431, 434, 468, 484, 506, 541, 599], "ζ = 1/4*": [36, 38, 61, 108, 130, 151, 165, 179, 183, 215, 279, 297, 352, 356, 359, 389, 406, 428, 431, 469, 483, 510, 534, 593], "ζ = 1/2*": [68, 72, 104, 109, 144, 158, 164, 172, 174, 216, 262, 285, 351, 355, 359, 388, 404, 422, 426, 470, 481, 515, 521, 577], "ζ = 3/4*": [88, 102, 119, 125, 152, 159, 163, 165, 180, 213, 237, 271, 344, 349, 359, 397, 403, 414, 420, 472, 478, 503, 527, 562], "ζ = 1": [92, 120, 132, 138, 139, 140, 162, 177, 195, 208, 217, 265, 336, 349, 359, 402, 403, 411, 418, 472, 476, 497, 530, 557]}, "(0, 0, ζ)": {"ζ = 0": [0, 0, 0, 107, 124, 148, 165, 182, 186, 215, 285, 302, 352, 355, 359, 390, 406, 431, 434, 468, 484, 506, 541, 599], "ζ = 1/8*": [52, 52, 76, 125, 130, 149, 177, 180, 198, 213, 278, 294, 349, 356, 358, 390, 410, 436, 460, 466, 481, 501, 530, 587], "ζ = 1/4": [85, 97, 118, 147, 154, 171, 176, 203, 209, 226, 259, 272, 339, 364, 384, 401, 414, 450, 459, 475, 492, 502, 509, 560], "ζ = 3/8*": [96, 128, 143, 161, 171, 177, 203, 212, 226, 237, 246, 255, 336, 382, 405, 412, 440, 450, 462, 465, 481, 487, 539, 544], "ζ = 1/2": [97, 139, 152, 162, 183, 191, 194, 225, 231, 231, 235, 266, 337, 401, 402, 421, 433, 446, 452, 472, 485, 494, 534, 555]}}, "density_of_states": {"bin_width_cm-1": 40, "percent_of_modes": [0, 1, 8, 10, 13, 10, 7, 1, 7, 7, 8, 12, 9, 5, 2]}, "mean_frequency_cm-1": 310, "mean_frequency_by_element_cm-1": {"Y": 199, "Hf": 130, "N": 439}, "debye_temperature_of_the_mean_frequency_K": 596, "widest_gap_cm-1": 23, "branch_groups": [{"branches": 12, "range_cm-1": [0, 304], "kinetic_energy_percent": {"Y": 73, "Hf": 25}}, {"branches": 12, "range_cm-1": [327, 600], "kinetic_energy_percent": {"N": 98}}], "zero_point_energy_meV_per_atom": 57.7, "vibrational_free_energy_meV_per_atom": {"50 K": 58, "100 K": 56, "200 K": 47, "298 K": 29, "600 K": -62, "1000 K": -240}, "vibrational_entropy_J_per_K_mol_atoms": {"50 K": 1.0, "100 K": 4.7, "200 K": 13.4, "298 K": 20.8, "600 K": 36.3, "1000 K": 48.6}, "isochoric_heat_capacity_J_per_K_mol_atoms": {"50 K": 2.8, "100 K": 8.5, "200 K": 16.6, "298 K": 20.3, "600 K": 23.6, "1000 K": 24.4}, "isochoric_specific_heat_at_298_K_J_per_g_K": 0.324, "mean_on_site_force_constant_N_per_m": {"Y": 224, "Hf": 208, "N": 164}, "rms_displacement_along_one_axis_at_298_K_Å": {"Y": 0.054, "Hf": 0.057, "N": 0.066}, "rms_displacement_along_one_axis_at_0_K_Å": {"Y": 0.032, "Hf": 0.028, "N": 0.054}, "rms_displacement_by_axis_at_298_K_Å": {"Y": {"a": 0.055, "b": 0.055, "c": 0.054}, "Hf": {"a": 0.056, "b": 0.056, "c": 0.06}, "N": {"a": 0.065, "b": 0.066, "c": 0.065}}}, "ground_state": {"method": "r²SCAN", "program": "dft", "energy_above_hull_meV_per_atom": 10, "magnetic_order": "none"}, "notes_on_the_results": {"notes": ["The zone's boundary is listed only where a wave doubles the cell. The softest mode there has 89% of its kinetic energy on Hf, and moves the atoms mostly along c. Hf moves furthest."]}, "run_times": {"this_property": ["r²SCAN single point (8 atoms, 960 k-points): 26 s on 4 vCPUs (AMD EPYC).", "r²SCAN single point, 54 runs: from 16 s (8 atoms, 960 k-points) to 2.3 min (32 atoms, 240 k-points) on 16 vCPUs, summing to 49 min.", "phonopy, phonon spectrum and thermal properties from given force constants (8 atoms): 2 s on 4 vCPUs (AMD EPYC).", "phonopy, phonon density of states from given force constants (8 atoms): 2 s on 4 vCPUs (AMD EPYC).", "phonopy, phonon dispersion from given force constants (8 atoms): 2 s on 4 vCPUs (AMD EPYC).", "Together these used 13 vCPU-hours."]}}